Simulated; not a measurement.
{"what": "The passage of one Se atom through monolayer 1H-WS₂ with one S vacancy in the upper face.", "series": ["Non-metal atoms through monolayer 1H-WS₂ with one S vacancy in the upper face (the atom changes)", "Se atoms through openings in monolayer 1H-WS₂ (the opening changes)", "Se atoms through sheets with one chalcogen vacancy in the upper face (the sheet changes)"], "method": "Plane-wave PAW DFT in VASP 6.6.1, with Gaussian smearing of 0.01 eV, and a correction of the energy for the cell's dipole. Structures, and every value that names no other method, are from r²SCAN+rVV10 on Γ alone, at its own lattice constant. Structures, paths and vibrations are on quicker settings (450 eV, coarser grids and softer datasets), and the values under energies are single points at 500 eV. At each minimum and top the next lower total moment was tried too. So was the next higher, if the free guest and the empty sheet have that much, if moments were opposed, or if the gap for turning a spin was under 1.2 eV. Where a low-lying state had two or more unpaired electrons on separate atoms, one start with those opposed was tried as well. The values of HSE06+D3(BJ), rev-vdW-DF2, RPBE+D3(0) are single points at those structures, from r²SCAN+rVV10's lowest spin state and any of another total within 0.4 eV, and not their own minima or saddles. D3 is added by the library dftd3, with no three-body term. Each value under energies includes the change that r²SCAN+rVV10 gave on a shifted 2×2 k-mesh. The periodic cell is neutral, with one guest, and the sheet free-standing, with no substrate or field. Spin is collinear, with no spin–orbit coupling. Energies are static, with no zero-point or thermal terms, except where they say so.", "search": "The learned potential PET-MAD-S 1.6 proposed the structures: it dropped the atom on up to ten spots of each face (or of one, where they're alike) and put it at 16 random places in the sheet, all within 2.4 Å of the defect's middle, and relaxed 14 ways through, of which 3 had their minima relaxed in DFT. The minima and tops given here were then relaxed in r²SCAN+rVV10, with every atom free and the cell fixed, by our own optimiser. A hop's images were roughly relaxed across it, each with a spring to its proposed place, and its saddle was then converged with no spring. A saddle's order was tested only in the guest's own vibrations. The atom was also dropped into the widest channel in r²SCAN+rVV10 itself, and straight over the potential's best landing if that lay within the sheet and no other drop had reached it. The path is the lowest over all those hops, which may be joined through copies by symmetry. Hops that looked far lower than the highest weren't climbed. No path was tried on which the atom stays behind in place of one of the sheet's, or carries one away, so a lower route may exist.", "lab_check": "This kind missed its only measured barrier: r²SCAN+rVV10 gives 4.2 eV for H through flat graphene, four times the 1.0 eV that one lab infers for it (Sun et al., arXiv:1912.09220), perhaps of another process. H's binding to graphene is within 3% of a value inferred from its lifetime on graphite, and Si's bond in graphene's vacancy within 4% of its imaged length. Six of seven observed sites or moments are right. The exception is H on h-BN, which is seen on B in a thin film, and here rests unbonded. Nothing is checked for the chalcogenides, or for a barrier at a defect.", "known_errors": "The search can miss a lower path or minimum. Two random cases that were searched again, harder and from another seed, gave the same within 1 meV, which is too few to say how often. The cell's size is still untested for atoms. The other functionals are at the main one's lattice constant, so part of their spread is strain. In graphene and h-BN, RPBE gains about 0.8 eV for each Å by which the sheet's bonds lengthen in all, which can be most of a low barrier, and rev-vdW-DF2 a third of that. ", "definitions": "A minimum counts if the guest has pulled none of the sheet's atoms from its place and lies within 3.2 Å of the defect's axis, or else only where no other was found. A landing is the lowest such one that an atom dropped from that side relaxed into, which can lie within the sheet, or any lower one on the paths at over 2.1 Å from the middle on that side, if the way from there has the same top. A barrier is the path's top over that landing, so it leaves out the energy to get away again afterwards. The binding energy is the free atom's and the empty sheet's, less that of the deepest minimum that counts, which needn't lie on the path. A height is over the sheet's middle plane, as that lies about the atom.", "doubts": ["Some of these results are doubtful; see the notes after them."], "empty_sheet": {"cell": "W27S53", "lattice_constant_A": 3.175, "faces_are_alike": false, "widest_straight_channel_radius_to_the_nuclei_A": 1.76, "cell_moment_muB": 0, "gap_between_the_cells_levels_at_Γ_eV": {"r²SCAN+rVV10": 1.48, "HSE06+D3(BJ)": 1.93}, "about": "It was relaxed from the lowest form that an earlier search, in our DFT code, had found from starts near the plain cut. One whose atoms have hopped to other sites could be lower.", "largest_move_as_the_opening_relaxed_A": 0.13}, "free_atom_moment_muB": {"r²SCAN+rVV10": 2.0, "HSE06+D3(BJ)": 2.0, "rev-vdW-DF2": 2.0, "RPBE+D3(0)": 2.0}, "outcome": "In r²SCAN+rVV10 the top lies 3.0 eV over the free atom, so a landed atom leaves the sheet more easily than it passes, unless leaving has as high a barrier, which wasn't calculated.", "energies": {"barrier_from_above_eV": {"r²SCAN+rVV10": 8.35, "HSE06+D3(BJ)": 8.65, "rev-vdW-DF2": 8.13, "RPBE+D3(0)": 8.08}, "barrier_from_below_eV": {"r²SCAN+rVV10": 4.49, "HSE06+D3(BJ)": 4.34, "rev-vdW-DF2": 4.35, "RPBE+D3(0)": 4.59}, "binding_energy_eV": {"r²SCAN+rVV10": 5.32, "HSE06+D3(BJ)": 5.88, "rev-vdW-DF2": 5.37, "RPBE+D3(0)": 4.98}, "top_over_the_free_atom_eV": {"r²SCAN+rVV10": 3.03, "HSE06+D3(BJ)": 2.77, "rev-vdW-DF2": 2.76, "RPBE+D3(0)": 3.11}, "deepest_minimum_over_an_adatom_on_the_perfect_sheet_eV": {"r²SCAN+rVV10": -3.97, "HSE06+D3(BJ)": -4.42, "rev-vdW-DF2": -3.87, "RPBE+D3(0)": -3.58}, "top_over_an_adatom_on_the_perfect_sheet_eV": {"r²SCAN+rVV10": 4.38, "HSE06+D3(BJ)": 4.23, "rev-vdW-DF2": 4.26, "RPBE+D3(0)": 4.5}}, "agreement": {"barrier_from_above": "The 4 functionals span 0.57 eV (7% of r²SCAN+rVV10's value), and agree on the sign.", "binding_energy": "The 4 functionals span 0.90 eV (17% of r²SCAN+rVV10's value), and agree on the sign.", "top_over_the_free_atom": "The 4 functionals span 0.35 eV (12% of r²SCAN+rVV10's value), and agree on the sign."}, "the_guest's_vibrations_per_cm": {"about": "Harmonic, and negative where imaginary. The sheet is held still, so the top's lowest, which is taken as the one along the path, can be real. Those under about 100, or 200 for H, are within the noise.", "at_the_landing_from_above": [195, 199, 231], "at_the_top": [-97, 300, 337]}, "what_zero_point_energy_would_add_to_the_barrier_eV": 0.0, "rates": {"about": "Passages a second of an atom at the upper landing, by harmonic transition-state theory with no tunnelling: the prefactor times exp(−barrier/kT). The prefactor has only the guest's own vibrations and zero-point energy, with the sheet held still and soft or imaginary modes taken as at least 50 cm⁻¹, so it's rough, by a factor of ten or more. It leaves out getting away on the far side, and the atom's leaving, pairing or etching the sheet by easier ways.", "at_25_C": {"log10_of_the_prefactor_per_s": 12.4, "log10_of_the_rate_per_s": {"r²SCAN+rVV10": -128.7, "HSE06+D3(BJ)": -133.8, "rev-vdW-DF2": -125.0, "RPBE+D3(0)": -124.2}, "spread_in_decades": 9.6}, "at_400_C": {"log10_of_the_prefactor_per_s": 12.4, "log10_of_the_rate_per_s": {"r²SCAN+rVV10": -50.1, "HSE06+D3(BJ)": -52.3, "rev-vdW-DF2": -48.4, "RPBE+D3(0)": -48.1}, "spread_in_decades": 4.3}}, "landing_from_above": {"height_A": 1.74, "nearest_neighbours_A": {"W": [2.53, 2.53, 2.53]}, "moment_in_the_guest's_paw_sphere_muB": 0.0, "guest_bader_charge_e": -0.5, "largest_move_of_a_sheet_atom_A": 0.19, "cell_moment_muB": 0, "gap_between_the_cells_levels_at_Γ_eV": {"r²SCAN+rVV10": 1.96, "HSE06+D3(BJ)": 2.33}}, "landing_from_below": {"height_A": -3.68, "nearest_neighbours_A": {"S": [2.1]}, "moment_in_the_guest's_paw_sphere_muB": 0.0, "guest_bader_charge_e": -0.12, "largest_move_of_a_sheet_atom_A": 0.09, "cell_moment_muB": 0, "gap_between_the_cells_levels_at_Γ_eV": {"r²SCAN+rVV10": 1.32, "HSE06+D3(BJ)": 1.81}}, "top_of_the_path": {"height_A": -0.02, "nearest_neighbours_A": {"W": [2.3, 2.3, 2.36]}, "moment_in_the_guest's_paw_sphere_muB": 0.0, "guest_bader_charge_e": -0.55, "largest_move_of_a_sheet_atom_A": 1.26, "sheet_bonds_opened": ["S–W from 2.38 to 3.95 Å", "S–W from 2.38 to 3.95 Å"], "cell_moment_muB": 0, "gap_between_the_cells_levels_at_Γ_eV": {"r²SCAN+rVV10": 0.47, "HSE06+D3(BJ)": 0.87}, "energy_of_deforming_the_sheet_alone_eV": 8.65}, "path": {"about": "From above to below, in r²SCAN+rVV10 on the quicker settings and the coarser mesh. Energies count from the landing from above, and the images' include the smearing's entropy. Images are only roughly relaxed, on springs, and can lie a few per cent over a saddle. Of two humps in a hop that mirror each other only one was climbed.", "steps": [{"minimum_eV": 0.0, "height_A": 1.74, "nearest_neighbours_A": {"W": [2.53, 2.53, 2.53]}}, {"hop": "climbed", "top_eV": 8.17, "images_height_A": [1.74, 1.49, 1.33, 1.16, 0.86, 0.51, 0.25, -0.02, -0.65, -1.01, -1.13, -1.37, -1.59, -1.71, -1.73], "images_eV": [0.0, 0.54, 1.99, 4.06, 5.86, 7.06, 7.86, 8.17, 7.87, 7.87, 7.91, 6.71, 5.34, 4.87, 4.79], "images_cell_moment_muB": [0.0, 0.0, 0.0, 0.0, 0.0, 0.0, 0.0, 0.0, 0.0, 0.0, 0.0, 0.0, 0.0, 0.0, 0.0]}, {"minimum_eV": 4.79, "height_A": -1.73, "nearest_neighbours_A": {"S": [2.08], "W": [2.47, 2.47, 2.47]}}, {"hop": "climbed", "top_eV": 7.14, "images_height_A": [-1.73, -1.75, -1.86, -2.12, -2.15, -2.21, -2.34, -2.57, -2.69, -2.84, -3.17, -3.36, -3.54, -3.65, -3.68], "images_eV": [4.79, 4.91, 5.35, 6.21, 6.82, 6.67, 6.81, 7.14, 6.84, 6.5, 6.55, 5.87, 4.56, 4.03, 3.9], "images_cell_moment_muB": [0.0, 0.0, 0.0, 0.0, 0.0, 0.0, 0.0, 0.0, 0.0, 0.0, 0.0, 0.0, 0.0, 0.0, 0.0], "its_dips_relaxed": [{"minimum_eV": 6.67, "height_A": -2.21, "nearest_neighbours_A": {"S": [2.12], "W": [2.58, 2.58]}}, {"minimum_eV": 6.47, "height_A": -2.86, "nearest_neighbours_A": {"S": [2.13], "W": [2.75]}}]}, {"minimum_eV": 3.9, "height_A": -3.68, "nearest_neighbours_A": {"S": [2.1]}}], "crosses_this_far_from_the_axis_A": 0.0, "higher_paths_tops_eV": [9.34, 9.9]}, "structures": {"about": "Cartesian positions in Å, from r²SCAN+rVV10, of the guest and then of 24 of the sheet's atoms about its way.", "cell": [[14.286, 8.248, 0.0], [-14.286, 8.248, 0.0], [0.0, 0.0, 17.0]], "empty": ["W 3.14 -1.81 -0.03", "W 1.52 0.88 -0.08", "S 3.08 0.00 1.52", "S 3.16 0.02 -1.60", "W 4.74 0.92 0.00", "W -1.52 0.88 -0.08", "S 0.00 0.00 -1.69", "W -3.16 3.65 0.00", "S -1.54 2.66 1.52", "S -1.60 2.73 -1.60", "W 0.00 3.63 -0.03", "S 1.54 2.66 1.52", "S 1.60 2.73 -1.60", "W -1.58 -4.56 0.00", "W -3.14 -1.81 -0.03", "S -1.54 -2.66 1.52", "S -1.56 -2.75 -1.60", "W 1.58 -4.56 0.00", "W 0.00 -1.75 -0.08", "S 1.54 -2.66 1.52", "S 1.56 -2.75 -1.60", "W -4.74 0.92 0.00", "S -3.08 0.00 1.52", "S -3.16 0.02 -1.60"], "landing_from_above": ["Se 0.00 0.00 1.75", "W 3.18 -1.83 0.01", "W 1.60 0.93 0.03", "S 3.20 0.00 1.57", "S 3.17 0.00 -1.55", "W 4.77 0.92 0.00", "W -1.61 0.93 0.03", "S 0.00 0.00 -1.50", "W -3.18 3.67 0.00", "S -1.60 2.77 1.57", "S -1.58 2.74 -1.55", "W 0.00 3.67 0.01", "S 1.60 2.77 1.57", "S 1.59 2.75 -1.55", "W -1.59 -4.59 0.00", "W -3.18 -1.83 0.01", "S -1.60 -2.77 1.57", "S -1.58 -2.75 -1.55", "W 1.59 -4.59 0.00", "W 0.00 -1.85 0.03", "S 1.60 -2.77 1.57", "S 1.58 -2.75 -1.55", "W -4.77 0.92 0.00", "S -3.20 0.00 1.57", "S -3.17 0.00 -1.55"], "landing_from_below": ["Se 0.00 0.00 -3.71", "W 3.14 -1.81 -0.03", "W 1.55 0.89 -0.07", "S 3.09 0.00 1.53", "S 3.17 0.02 -1.59", "W 4.74 0.91 0.00", "W -1.55 0.89 -0.07", "S 0.00 0.00 -1.61", "W -3.16 3.65 0.00", "S -1.54 2.68 1.53", "S -1.60 2.73 -1.59", "W 0.00 3.63 -0.03", "S 1.54 2.68 1.53", "S 1.60 2.73 -1.59", "W -1.58 -4.57 0.00", "W -3.14 -1.81 -0.03", "S -1.55 -2.68 1.53", "S -1.56 -2.75 -1.59", "W 1.58 -4.57 0.00", "W 0.00 -1.79 -0.07", "S 1.55 -2.68 1.53", "S 1.56 -2.75 -1.59", "W -4.74 0.91 0.00", "S -3.09 0.00 1.53", "S -3.17 0.02 -1.59"], "top_of_the_path": ["Se 0.00 -0.07 -0.02", "W 3.26 -1.79 -0.09", "W 1.95 1.14 0.18", "S 3.31 -0.07 1.65", "S 3.25 0.09 -1.56", "W 4.84 0.92 0.06", "W -1.95 1.14 0.18", "S 0.00 -0.86 -2.61", "W -3.18 3.76 0.11", "S -1.63 2.84 1.76", "S -1.61 2.81 -1.46", "W 0.00 3.65 0.14", "S 1.63 2.84 1.76", "S 1.61 2.81 -1.46", "W -1.67 -4.64 -0.14", "W -3.26 -1.79 -0.09", "S -1.47 -2.68 1.19", "S -1.96 -2.96 -1.84", "W 1.67 -4.64 -0.14", "W 0.00 -2.29 -0.82", "S 1.47 -2.68 1.19", "S 1.96 -2.96 -1.84", "W -4.84 0.92 0.06", "S -3.31 -0.07 1.65", "S -3.25 0.09 -1.56"]}, "notes_on_the_results": {"doubts": ["At the top of the path the guest has pulled one of the sheet's atoms from its place."]}, "run_times": ["r²SCAN+rVV10 relaxations of the perfect sheet's unit in VASP, at eight lattice constants (3 atoms): 508 s on 32 vCPUs (AMD EPYC).", "r²SCAN+rVV10 relaxation in VASP, with any trials of other spin states, 11 runs (80 to 81 atoms): 297 to 11,385 s each on 32 vCPUs (AMD EPYC, Intel Xeon).", "a search for resting places and paths, by the learned potential PET-MAD-S 1.6 (81 atoms): 1,527 s on 8 vCPUs (AMD EPYC).", "r²SCAN+rVV10 relaxation of one image across its path, in VASP, 65 runs (81 atoms): 1,061 to 8,626 s each on 16 vCPUs (AMD EPYC, Intel Xeon).", "r²SCAN+rVV10 search for a saddle in VASP, which didn't settle (81 atoms): 7,391 s on 32 vCPUs (Intel Xeon).", "r²SCAN+rVV10 search for a saddle in VASP, with the guest's vibrations and any trials of other spin states there, 5 runs (81 atoms): 2,648 to 8,690 s each on 32 vCPUs (AMD EPYC, Intel Xeon).", "r²SCAN+rVV10 search for the lowest crossing of two spin states, in VASP, 2 runs (81 atoms): 9,926 to 10,286 s each on 32 vCPUs (AMD EPYC, Intel Xeon).", "single points in VASP, with any trials of other spin states, by r²SCAN+rVV10, rev-vdW-DF2, RPBE+D3(0), 4 runs (80 to 81 atoms): 2,289 to 7,007 s each on 16 vCPUs (AMD EPYC).", "single points in VASP, with any trials of other spin states, by r²SCAN+rVV10, HSE06+D3(BJ), 4 runs (80 to 81 atoms): 2,567 to 7,020 s each on 32 vCPUs (AMD EPYC).", "single points in VASP, with any trials of other spin states, by r²SCAN+rVV10 (80 atoms): 5,710 s on 16 vCPUs (AMD EPYC).", "the guest's vibrations by finite differences, in r²SCAN+rVV10, in VASP (81 atoms): 1,242 s on 16 vCPUs (AMD EPYC).", "single points in VASP, with any trials of other spin states, by r²SCAN+rVV10, rev-vdW-DF2, RPBE+D3(0) (1 atoms): 670 s on 8 vCPUs (AMD EPYC).", "single points in VASP, with any trials of other spin states, by r²SCAN+rVV10, HSE06+D3(BJ) (1 atoms): 499 s on 8 vCPUs (AMD EPYC).", "single points in VASP, with any trials of other spin states, by r²SCAN+rVV10 (1 atoms): 141 s on 8 vCPUs (AMD EPYC)."]}